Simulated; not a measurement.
{"formula": "C14H14ClN", "space_group": "P-1", "property": "electric field gradients and quadrupole couplings", "method": {"name": "r²SCAN+rVV10", "program": "dft", "known_error": "In our tests on 74 crystals, 83 quadrupole couplings of various elements lay typically 10% from the measured ones, and within 25% four times in five, though small ones can be far off."}, "notes": ["The gradients are for atoms at rest. Vzz is the tensor's principal value of largest size. A coupling is the size of eQVzz/h, for the isotope's tabulated quadrupole moment Q (Stone, IAEA, INDC(NDS)-0833, 2021). A site's number counts its element's sites in the structure's order.", "Our tests had no ²H, and no ¹⁴N in a molecule. Where water or a CH₃, NH₃ or NH₄ group turns, a measured coupling is an average, and can be far smaller.", "The remaining notes are on the crystal's structure and ground state.", "In a crystal of molecules, the gap in r²SCAN+rVV10 was typically 35 to 45% narrower than by G₀W₀ in our tests."], "caution": "Some of these results are doubtful; see the notes after them.", "values": {"sites": {"C1": {"Vzz_1e21_V_per_m2": 3.13, "asymmetry": 0.17}, "C2": {"Vzz_1e21_V_per_m2": 3.11, "asymmetry": 0.26}, "C3": {"Vzz_1e21_V_per_m2": 3.03, "asymmetry": 0.13}, "C4": {"Vzz_1e21_V_per_m2": 0.84, "asymmetry": 0.88}, "C5": {"Vzz_1e21_V_per_m2": 2.44, "asymmetry": 0.75}, "C6": {"Vzz_1e21_V_per_m2": -1.02, "asymmetry": 0.89}, "C7": {"Vzz_1e21_V_per_m2": -0.44, "asymmetry": 0.26}, "C8": {"Vzz_1e21_V_per_m2": 2.66, "asymmetry": 0.34}, "C9": {"Vzz_1e21_V_per_m2": 2.21, "asymmetry": 0.37}, "C10": {"Vzz_1e21_V_per_m2": 2.38, "asymmetry": 0.08}, "C11": {"Vzz_1e21_V_per_m2": 3.05, "asymmetry": 0.29}, "C12": {"Vzz_1e21_V_per_m2": -0.86, "asymmetry": 0.51}, "C13": {"Vzz_1e21_V_per_m2": -3.62, "asymmetry": 0.67}, "C14": {"Vzz_1e21_V_per_m2": 0.63, "asymmetry": 0.6}, "H1": {"Vzz_1e21_V_per_m2": 2.87, "asymmetry": 0.06, "isotope": "2H", "quadrupole_coupling_size_MHz": 0.198, "highest_NQR_line_MHz": 0.152}, "H2": {"Vzz_1e21_V_per_m2": 2.66, "asymmetry": 0.03, "isotope": "2H", "quadrupole_coupling_size_MHz": 0.184, "highest_NQR_line_MHz": 0.139}, "H3": {"Vzz_1e21_V_per_m2": 2.9, "asymmetry": 0.06, "isotope": "2H", "quadrupole_coupling_size_MHz": 0.2, "highest_NQR_line_MHz": 0.153}, "H4": {"Vzz_1e21_V_per_m2": 2.87, "asymmetry": 0.06, "isotope": "2H", "quadrupole_coupling_size_MHz": 0.199, "highest_NQR_line_MHz": 0.152}, "H5": {"Vzz_1e21_V_per_m2": 2.78, "asymmetry": 0.04, "isotope": "2H", "quadrupole_coupling_size_MHz": 0.192, "highest_NQR_line_MHz": 0.146}, "H6": {"Vzz_1e21_V_per_m2": 2.69, "asymmetry": 0.02, "isotope": "2H", "quadrupole_coupling_size_MHz": 0.186, "highest_NQR_line_MHz": 0.141}, "H7": {"Vzz_1e21_V_per_m2": 2.67, "asymmetry": 0.02, "isotope": "2H", "quadrupole_coupling_size_MHz": 0.185, "highest_NQR_line_MHz": 0.139}, "H8": {"Vzz_1e21_V_per_m2": 2.72, "asymmetry": 0.02, "isotope": "2H", "quadrupole_coupling_size_MHz": 0.188, "highest_NQR_line_MHz": 0.142}, "H9": {"Vzz_1e21_V_per_m2": 2.72, "asymmetry": 0.03, "isotope": "2H", "quadrupole_coupling_size_MHz": 0.188, "highest_NQR_line_MHz": 0.142}, "H10": {"Vzz_1e21_V_per_m2": 2.77, "asymmetry": 0.02, "isotope": "2H", "quadrupole_coupling_size_MHz": 0.191, "highest_NQR_line_MHz": 0.145}, "H11": {"Vzz_1e21_V_per_m2": 2.89, "asymmetry": 0.06, "isotope": "2H", "quadrupole_coupling_size_MHz": 0.2, "highest_NQR_line_MHz": 0.153}, "H12": {"Vzz_1e21_V_per_m2": 2.71, "asymmetry": 0.02, "isotope": "2H", "quadrupole_coupling_size_MHz": 0.187, "highest_NQR_line_MHz": 0.142}, "H13": {"Vzz_1e21_V_per_m2": 2.68, "asymmetry": 0.02, "isotope": "2H", "quadrupole_coupling_size_MHz": 0.185, "highest_NQR_line_MHz": 0.14}, "H14": {"Vzz_1e21_V_per_m2": 2.73, "asymmetry": 0.03, "isotope": "2H", "quadrupole_coupling_size_MHz": 0.189, "highest_NQR_line_MHz": 0.143}, "N": {"Vzz_1e21_V_per_m2": -9.3, "asymmetry": 0.22, "isotope": "14N", "quadrupole_coupling_size_MHz": 4.59, "highest_NQR_line_MHz": 3.7}, "Cl": {"Vzz_1e21_V_per_m2": 34.5, "asymmetry": 0.17, "Vzz_axis": "towards a neighbouring C", "isotope": "35Cl", "quadrupole_coupling_size_MHz": 68.2, "highest_NQR_line_MHz": 34.3}}}, "structure": {"cell": {"a": 7.926, "b": 8.458, "c": 8.857, "alpha": 93.09, "beta": 94.78, "gamma": 113.97}, "sites": [["C", "2i", -0.0105, 0.1654, 0.1551], ["C", "2i", 0.0304, 0.1572, 0.3073], ["C", "2i", 0.1332, 0.2346, 0.0622], ["C", "2i", 0.2087, 0.7979, 0.3549], ["C", "2i", 0.2168, 0.2173, 0.3728], ["C", "2i", 0.2296, 0.6406, 0.4195], ["C", "2i", 0.2761, 0.8346, 0.1991], ["C", "2i", 0.316, 0.2914, 0.1222], ["C", "2i", 0.3622, 0.2828, 0.278], ["C", "2i", 0.4196, 0.681, 0.4974], ["C", "2i", 0.4226, 0.2589, 0.5861], ["C", "2i", 0.4469, 0.2477, 0.7546], ["C", "2i", 0.4548, 0.6674, 0.6501], ["C", "2i", 0.4842, 0.8892, 0.1968], ["H", "2i", 0.0772, 0.8972, 0.6188], ["H", "2i", 0.0618, 0.7747, 0.3477], ["H", "2i", 0.1539, 0.8808, 0.894], ["H", "2i", 0.0992, 0.2414, 0.9423], ["H", "2i", 0.1295, 0.59, 0.5008], ["H", "2i", 0.193, 0.5367, 0.327], ["H", "2i", 0.2013, 0.7174, 0.1195], ["H", "2i", 0.2386, 0.9364, 0.1561], ["H", "2i", 0.2831, 0.9135, 0.4356], ["H", "2i", 0.3109, 0.2187, 0.7925], ["H", "2i", 0.4263, 0.3426, 0.0504], ["H", "2i", 0.4379, -0.0117, 0.7314], ["H", "2i", 0.4562, 0.6251, 0.1891], ["H", "2i", 0.482, 0.0853, 0.9193], ["N", "2i", 0.25, 0.2102, 0.5243], ["Cl", "2i", 0.2737, 0.5907, 0.7631]], "relaxed_in": "r²SCAN+rVV10", "starting_structure": "a measured one from the Crystallography Open Database"}, "ground_state": {"method": "r²SCAN+rVV10", "program": "dft", "energy_above_hull_meV_per_atom": 176, "magnetic_order": "none"}, "notes_on_the_results": {"notes": ["By Löwdin's projections, Cl's p orbital along the axis of Vzz holds 1.29 electrons, and the two across it 1.93 each on average. These counts move charge from anions to cations, so they compare only between sites with like neighbours, and to about 0.03 electron. In our tests such counts followed large changes of a gradient, but not always those of about 10%.", "Where the asymmetry is near 1, Vzz's sign and axis say little.", "The remaining notes are on the crystal's structure and ground state.", "Its volume ends 9% smaller than in the measured structure from which it began. The calculation leaves out thermal and zero-point expansion."]}, "run_times": {"this_property": ["r²SCAN+rVV10 single point with electric field gradients (60 atoms, 96 k-points): 26 s on 16 vCPUs (AMD EPYC).", "r²SCAN+rVV10 single point (60 atoms, 96 k-points): 45 s on 16 vCPUs (AMD EPYC).", "Together these used 19 vCPU-minutes."]}}